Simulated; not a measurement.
{"formula": "Cs2HgPdCl6", "space_group": "I4/mmm", "property": "Seebeck coefficient against doping and temperature", "of": {"carriers": "electrons"}, "method": {"name": "Boltzmann equation at a constant relaxation time, on r²SCAN's bands with spin–orbit coupling and without rVV10", "program": "The DFT code and BoltzTraP2 26.3.1", "known_error": "In our only tests with gaps over 1 eV in r²SCAN, on three oxides and TiCoSb, whose gaps reach 2.2 eV, it fell short of all 14 measured coefficients, typically by a third."}, "notes": ["BoltzTraP2 interpolated the bands from 174 k-points that symmetry leaves distinct, and misses further points near the edges by about 1 meV.", "Each mass is that of one parabolic band with as many electrons and the same conductivity or Seebeck coefficient. Those are of the electrons alone, and count the undoped crystal's own among them.", "The values without an axis are for grains of all orientations side by side.", "While one sign of carrier conducts, the coefficient depends on how the relaxation time changes with energy, and not on its length. The second set of values has scattering in proportion to the density of states, which in doped crystals missed measurements by more, nearly always falling short, and sometimes had the wrong sign.", "The highest power factor is sought among the dopings of 10¹⁷ to 10²¹ per cm³ that give the coefficient the carriers' own sign, and leave the Fermi level within 0.5 eV of the gap.", "Doping only moves the Fermi level in the static crystal's bands, which is crude at 10²¹ per cm³. Phonon drag and polarons are left out, and whether the crystal can be so doped or so heated isn't calculated.", "The remaining notes are on the crystal's structure and ground state.", "In our tests on compounds of Rh, Ir, Pd, Pt or Au with oxygen or a halogen, the gap in r²SCAN+rVV10 was typically 30 to 50% narrower than HSE06's, which may itself be too wide."], "caution": "Some of these results are doubtful; see the notes after them.", "values": {"net_doping_per_cm3": [1e+18, 1e+19, 1e+20, 1e+21], "seebeck_coefficient_microvolt_per_K": {"300 K": [-581, -384, -195, -71], "600 K": [-677, -479, -285, -112], "900 K": [-524, -521, -326, -136]}, "seebeck_coefficient_with_scattering_by_density_of_states_microvolt_per_K": {"300 K": [-527, -330, -142, -11], "600 K": [-616, -418, -224, -72], "900 K": [-488, -479, -287, -122]}, "seebeck_coefficient_by_axis_microvolt_per_K": {"a": {"300 K": [-627, -430, -242, -114], "600 K": [-738, -540, -344, -156], "900 K": [-609, -570, -374, -172]}, "c": {"300 K": [-566, -369, -177, -28], "600 K": [-640, -441, -245, -57], "900 K": [-444, -472, -277, -75]}}, "conductivity_over_relaxation_time_1e18_per_ohm_m_s": {"300 K": [0.033, 0.33, 3.1, 22], "600 K": [0.025, 0.25, 2.4, 19], "900 K": [0.026, 0.2, 1.9, 16]}, "conductivity_over_relaxation_time_by_axis_1e18_per_ohm_m_s": {"a": {"300 K": [0.012, 0.12, 1.3, 16], "600 K": [0.014, 0.14, 1.5, 16], "900 K": [0.019, 0.15, 1.5, 15]}, "c": {"300 K": [0.075, 0.75, 6.9, 33], "600 K": [0.046, 0.46, 4.3, 25], "900 K": [0.04, 0.3, 2.8, 18]}}, "undoped_seebeck_coefficient_microvolt_per_K": {"600 K": -71, "900 K": -1}, "undoped_seebeck_coefficient_with_scattering_by_density_of_states_microvolt_per_K": {"600 K": -64, "900 K": 8}, "undoped_seebeck_coefficient_by_axis_microvolt_per_K": {"a": {"600 K": -71, "900 K": -141}, "c": {"600 K": -70, "900 K": 109}}, "undoped_conductivity_over_relaxation_time_1e18_per_ohm_m_s": {"600 K": 0.00028, "900 K": 0.017}, "undoped_conductivity_over_relaxation_time_by_axis_1e18_per_ohm_m_s": {"a": {"600 K": 0.00016, "900 K": 0.011}, "c": {"600 K": 0.00051, "900 K": 0.028}}, "undoped_carriers_of_each_sign_per_cm3": {"600 K": 6000000000000000.0, "900 K": 4.2e+17}, "fermi_level_above_the_conduction_band_bottom_eV": {"300 K": [-0.11, -0.05, 0.02, 0.14], "600 K": [-0.29, -0.17, -0.05, 0.11], "900 K": [-0.48, -0.31, -0.13, 0.08]}, "conductivity_mass_in_electron_masses": {"300 K": [0.85, 0.85, 0.9, 1.3], "600 K": [1.1, 1.1, 1.2, 1.5], "900 K": [1.4, 1.4, 1.5, 1.8]}, "seebeck_mass_in_electron_masses": {"300 K": [2.0, 2.0, 2.0, 2.4], "600 K": [2.1, 2.1, 2.1, 2.1], "900 K": [2.0, 2.0, 1.9, 1.8]}, "highest_power_factor_over_relaxation_time_1e10_W_per_m_K2_s": {"300 K": 13, "600 K": 27, "900 K": 33}, "doping_at_that_power_factor_per_cm3": {"300 K": 2e+20, "600 K": 5e+20, "900 K": 6e+20}, "seebeck_coefficient_at_that_power_factor_microvolt_per_K": {"300 K": -148, "600 K": -166, "900 K": -183}, "gap_of_these_bands_eV": 1.11}, "structure": {"cell": {"a": 7.387, "c": 10.592}, "sites": [["Cs", "4d", 0, 0.5, 0.25], ["Hg", "2a", 0, 0, 0], ["Pd", "2b", 0, 0, 0.5], ["Cl", "4e", 0, 0, 0.2225], ["Cl", "8h", 0.2775, 0.2775, 0]], "relaxed_in": "r²SCAN+rVV10", "starting_structure": "a measured one from the Crystallography Open Database"}, "ground_state": {"method": "r²SCAN+rVV10", "program": "dft", "energy_above_hull_meV_per_atom": 0, "magnetic_order": "none"}, "notes_on_the_results": {"notes": ["The undoped crystal's own electrons and holes change the coefficient by 10 μV/K or more up to 10¹⁸ per cm³ at 900 K, and the second set's often at heavier doping and lower temperature too. Those values hang on the gap, and on giving electrons and holes the same relaxation time. r²SCAN usually makes a gap too narrow. HSE06 gives these bands a gap of 2.15 eV.", "The bands have a gap of 1.11 eV, against a gap of 1.12 eV without spin–orbit coupling.", "Within 0.3 eV of their bottom, the conduction bands have minima at the zone-boundary point k = (0.5, 0.5, 0.5) (2 valleys). Here k is in the reciprocal axes of the conventional cell. Valleys with a barrier of under 15 meV between them count as one.", "The undoped values hang on the gap, and the coefficient above all on the assumption that electrons and holes have the same relaxation time. At 900 K the two sets disagree even in its sign, so the bands alone don't settle it. At 600 K they hold only for a perfect crystal, since a real one's defects can outnumber so few carriers. At 600 K the coefficient can be tens of μV/K off, since the sums count no state over 18 kT from the Fermi level. At 300 K the gap is too wide for the sums to give them."]}, "run_times": {"this_property": ["r²SCAN single point, 2 runs (10 atoms): 6 s (3×3×3 k-mesh) and 13 s (5×5×5 k-mesh) on 4 vCPUs (AMD EPYC).", "r²SCAN single point with band energies, 3 runs (10 atoms, 3×3×3 k-mesh): from 8 s (bands at 12 k-points) to 15 s (bands at 37 k-points) on 4 vCPUs (AMD EPYC), summing to 34 s.", "r²SCAN+SOC single point with band energies, 3 runs (10 atoms, 3×3×3 k-mesh): from 9 s (bands at 18 k-points) to 24 s (bands at 85 k-points) on 16 vCPUs (AMD EPYC), summing to 56 s.", "BoltzTraP2, band interpolation and Boltzmann transport (10 atoms, 6 bands, 174 irreducible k-points): 4 s on 4 vCPUs (AMD EPYC).", "BoltzTraP2, band interpolation and search for valleys (10 atoms, 6 bands, 174 irreducible k-points): 3 s on 4 vCPUs (AMD EPYC).", "Together these used 19 vCPU-minutes."]}}